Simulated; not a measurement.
{"material": "ZrB₂ on BP(001)", "family": "semiconductors under one contact", "design": {"semiconductor": "BP", "face": "(001)", "contact": "ZrB2"}, "name": "ZrB₂ on BP(001)", "semiconductor": "BP", "semiconductor_face": "(001)", "contact": "ZrB2", "contact_structure": "AlB₂ type", "contact_space_group": "P6/mmm", "spin": "none, so any magnetic order is left out", "terminating_element": null, "segregated_element": null, "method": "Periodic cells of alternating semiconductor and contact, each with two interfaces and its own orientation of the contact, which takes the strain. The learned potential PET-MAD chose each cell's endings and arrangement. Our DFT code then relaxed all but the semiconductor's middle in r²SCAN (PAW, 480 eV). A barrier joins r²SCAN's Fermi level to the bulk's HSE06 band edges through the electrostatic potential in that middle, with spin–orbit coupling in the valence edge. It and the interface energy are means of the cell's two interfaces. The interface energy is against the bulk semiconductor and the strained contact, whose strain energy is the learned potential's, at the chemical potentials given, which are in the middle of any range that is left free, and against the pure element for any added atoms. That with no reservoir has each cell at the potentials that favour it least, of those that the two crystals allow. A relaxation has settled once its forces are under 0.12 eV/Å and the next step promises under 0.03 eV, or once they are under 0.35 eV/Å and two steps have gained under 0.03 eV.", "check_against_measurements": {"summary": "The calculated electron barriers were compared with 84 published values, for cleanly laid metals and a few silicides on 16 semiconductors, and their difference between two semiconductors under one contact was 0.42 eV off (root mean square), or 0.38 eV without two partly finished cases. Diamond, SiC, GaN and ZnO were then set aside, as their barriers had been 0.6 to 1.2 eV off in separate checks of changing the contact, and on the other eleven it was 0.30 eV off, against 0.58 eV for predicting none, with barriers that were 0.16 eV too low on average, and nearly 0.4 eV on ZnS, ZnTe and CdTe. The difference between two contacts on one III–V crystal was worse than predicting none, and so was that between two nitrides or other such compounds on Si or Ge. On Ge, counting a later comparison, six of the seven contacts that were calculated under 0.35 eV measure 0.49 to 0.60. The ordered alloys, InAs, GaSb, AlSb, AlP, BP, BAs, BeTe, CdSe, the polar faces of CdS, compound contacts on any of these but Si and Ge, hole barriers, interface energies and the effect of changing the face are unchecked.", "properties": {"electron barrier": {"bar": "missed, with an error in a change of 0.42 eV, against a bar of 0.40 and 1.50 for predicting no change, once two partly finished cases are counted", "least_change_taken_as_resolved": "0.45 eV"}}, "failed": {"a barrier's change between two contacts on one III–V crystal": "an error in a change of 0.22 eV, against a bar of 0.40 and 0.17 for predicting no change", "a barrier's change between two nitrides or other such compounds on Si or Ge": "an error in a change of 0.36 eV, against a bar of 0.40 and 0.26 for predicting no change"}}, "notes": ["with one cell, the barrier is that of the arrangement found, and another search could give a different one", "every interface is clean and at 0 K; the search lets the outer 3 to 4 Å of each crystal mix, which for a reactive metal can take up most or all of the contact, as that may be only 11 Å thick", "the search is short and can miss the lowest arrangement, and the barriers have no image lowering or band bending", "the k-mesh is shifted to leave out the zone's centre, so states at a band's very edge aren't sampled; a negative barrier means that the Fermi level lies in the band, and its size is rough", "VASP supplied the band edges' small steps from the k-mesh to the true extrema, and the spin–orbit shift"], "electron_barrier_eV": 1.03, "hole_barrier_eV": 0.92, "hse06_band_gap_eV": 1.95, "interface_energy_J_per_m2": 2.69, "interface_energy_with_no_reservoir_J_per_m2": 2.88, "values_are": "means over the cells", "cells_without_a_result": 0, "barrier_standard_error_eV": 0.14, "barrier_standard_error_is": "from the 0.14 eV by which such a contact's cells usually scatter", "chemical_potentials_against_the_elements_eV": {"B": -0.48, "P": -0.48, "Zr": -2.23}, "cells": [{"contact_face": "(10-11)", "contact_strains_percent": [1.0, -4.6], "area_angstrom2": 41.1, "formula": "B68P40Zr15", "electron_barrier_eV": 1.03, "hole_barrier_eV": 0.92, "interface_energy_J_per_m2": 2.69, "rough_electron_barriers_at_the_semiconductors_upper_and_lower_faces_from_the_field_in_its_middle_eV": [1.11, 0.95], "k_mesh": [4, 4, 1], "largest_force_eV_per_angstrom": 0.056, "relaxation_settled": true, "thickest_mixed_layer_angstrom": 0.0, "contact_atoms": 47, "contact_atoms_over_3.6_angstrom_from_the_semiconductors": 27, "structure_from_the_learned_potential": {"lattice_angstrom": [[6.409, 0.0, 0.0], [0.0, 6.409, 0.0], [-1.223, -1.537, 34.097]], "species": ["B", "B", "B", "Zr", "Zr", "Zr", "B", "B", "B", "B", "P", "P", "P", "P", "B", "B", "B", "B", "P", "P", "P", "P", "B", "B", "B", "B", "P", "P", "P", "P", "B", "B", "B", "B", "P", "P", "P", "P", "B", "B", "B", "B", "P", "P", "P", "P", "B", "B", "B", "B", "P", "P", "P", "P", "B", "B", "B", "B", "P", "P", "P", "P", "B", "B", "B", "B", "P", "P", "P", "P", "B", "B", "B", "B", "P", "P", "P", "P", "B", "B", "B", "B", "P", "P", "P", "P", "B", "B", "B", "B", "Zr", "Zr", "Zr", "B", "B", "B", "B", "B", "B", "Zr", "Zr", "Zr", "B", "B", "B", "B", "B", "B", "Zr", "Zr", "Zr", "B", "B", "B", "B", "B", "B", "Zr", "Zr", "Zr", "B", "B", "B"], "cartesian_positions_angstrom": [[1.439, 3.252, -13.453], [3.574, 1.156, -13.13], [5.737, 5.393, -13.091], [1.145, 0.84, -12.843], [5.415, 2.968, -12.831], [3.238, 5.074, -12.834], [2.884, 2.653, -12.668], [0.812, 4.685, -12.592], [4.986, 0.392, -12.341], [1.562, 3.381, -11.779], [4.844, 0.542, -10.302], [1.6, 0.481, -10.204], [4.819, 2.813, -10.177], [1.571, 2.736, -10.029], [3.232, 0.111, -9.149], [6.4, 0.103, -9.121], [3.224, 3.121, -9.051], [6.377, 3.114, -9.003], [3.215, 4.834, -8.071], [6.397, 4.83, -8.047], [3.229, 1.589, -7.845], [6.394, 1.581, -7.819], [1.606, 4.826, -6.886], [4.803, 4.824, -6.869], [1.611, 1.585, -6.748], [4.805, 1.592, -6.72], [1.607, -0.025, -5.664], [1.606, 3.228, -5.689], [4.804, -0.024, -5.653], [4.805, 3.232, -5.674], [3.203, 3.221, -4.54], [3.204, -0.016, -4.526], [6.412, 3.221, -4.542], [6.412, -0.015, -4.531], [3.205, 4.807, -3.399], [3.205, 1.602, -3.399], [6.409, 4.807, -3.399], [6.409, 1.602, -3.399], [4.807, 1.602, -2.266], [4.807, 4.807, -2.266], [1.602, 1.602, -2.266], [1.602, 4.807, -2.266], [4.807, 3.205, -1.133], [4.807, 0.0, -1.133], [1.602, 3.205, -1.133], [1.602, 0.0, -1.133], [0.0, 0.0, 0.0], [0.0, 3.205, 0.0], [3.205, 0.0, 0.0], [3.205, 3.205, 0.0], [0.0, 1.602, 1.133], [0.0, 4.807, 1.133], [3.205, 1.602, 1.133], [3.205, 4.807, 1.133], [1.602, 4.807, 2.266], [1.602, 1.602, 2.266], [4.807, 4.807, 2.266], [4.807, 1.602, 2.266], [1.602, 0.0, 3.399], [1.602, 3.205, 3.399], [4.807, 0.0, 3.399], [4.807, 3.205, 3.399], [3.205, 3.206, 4.535], [3.206, 0.003, 4.539], [-0.001, 3.203, 4.528], [-0.001, -0.005, 4.536], [3.214, 4.806, 5.674], [3.196, 1.61, 5.675], [0.004, 4.795, 5.672], [-0.007, 1.605, 5.659], [4.81, 1.603, 6.798], [1.578, 1.614, 6.802], [1.611, 4.808, 6.8], [4.816, 4.791, 6.82], [4.798, 0.006, 7.92], [1.584, 0.006, 7.918], [1.612, 3.215, 7.951], [4.812, 3.176, 7.972], [3.195, 6.398, 9.024], [6.373, 0.039, 9.079], [0.011, 3.204, 9.108], [3.208, 3.144, 9.121], [3.202, 4.803, 10.109], [0.212, 1.618, 10.21], [6.385, 4.882, 10.248], [3.128, 1.497, 10.26], [1.612, 4.752, 11.252], [4.031, 1.35, 12.079], [6.194, 5.527, 12.23], [1.907, 3.441, 12.337], [5.861, 3.027, 12.424], [1.547, 0.956, 12.436], [3.694, 5.196, 12.568], [5.471, 0.573, 12.789], [3.375, 2.77, 12.881], [1.256, 4.901, 12.992], [4.177, 3.537, 14.331], [6.298, 1.403, 14.289], [2.049, 5.707, 14.359], [1.695, 3.205, 14.731], [3.828, 1.076, 14.684], [5.963, 5.338, 14.707], [5.629, 2.859, 15.02], [1.349, 0.736, 15.036], [3.495, 5.0, 15.074], [-0.005, 3.64, 16.509], [2.131, 1.507, 16.507], [4.27, 5.779, 16.523], [3.925, 3.298, 16.881], [6.062, 1.166, 16.85], [1.79, 5.434, 16.882], [1.448, 2.961, 17.24], [3.585, 0.821, 17.228], [5.72, 5.094, 17.234], [2.232, 3.743, 18.737], [4.357, 1.605, 18.691], [0.094, 5.868, 18.688], [6.151, 3.41, 19.031], [1.902, 1.256, 19.009], [4.021, 5.531, 19.088], [3.694, 3.067, 19.447], [5.792, 0.896, 19.365], [1.555, 5.204, 19.442]]}, "structure_relaxed_in_r2scan": {"lattice_angstrom": [[6.409, 0.0, 0.0], [0.0, 6.409, 0.0], [-1.227, -1.539, 34.084]], "species": ["B", "B", "B", "Zr", "Zr", "Zr", "B", "B", "B", "B", "P", "P", "P", "P", "B", "B", "B", "B", "P", "P", "P", "P", "B", "B", "B", "B", "P", "P", "P", "P", "B", "B", "B", "B", "P", "P", "P", "P", "B", "B", "B", "B", "P", "P", "P", "P", "B", "B", "B", "B", "P", "P", "P", "P", "B", "B", "B", "B", "P", "P", "P", "P", "B", "B", "B", "B", "P", "P", "P", "P", "B", "B", "B", "B", "P", "P", "P", "P", "B", "B", "B", "B", "P", "P", "P", "P", "B", "B", "B", "B", "Zr", "Zr", "Zr", "B", "B", "B", "B", "B", "B", "Zr", "Zr", "Zr", "B", "B", "B", "B", "B", "B", "Zr", "Zr", "Zr", "B", "B", "B", "B", "B", "B", "Zr", "Zr", "Zr", "B", "B", "B"], "cartesian_positions_angstrom": [[1.43, 3.257, -13.459], [3.591, 1.178, -13.19], [5.744, 5.416, -13.14], [1.135, 0.858, -12.882], [5.419, 2.969, -12.874], [3.214, 5.064, -12.825], [2.88, 2.661, -12.697], [0.803, 4.686, -12.639], [4.986, 0.394, -12.363], [1.574, 3.4, -11.792], [4.84, 0.54, -10.325], [1.6, 0.474, -10.202], [4.823, 2.826, -10.18], [1.57, 2.745, -10.042], [3.235, 0.103, -9.16], [6.393, 0.1, -9.135], [3.225, 3.128, -9.061], [6.379, 3.113, -9.007], [3.214, 4.831, -8.061], [6.397, 4.828, -8.046], [3.229, 1.589, -7.863], [6.389, 1.579, -7.833], [1.603, 4.825, -6.887], [4.804, 4.824, -6.872], [1.608, 1.582, -6.761], [4.803, 1.592, -6.73], [1.606, -0.024, -5.669], [1.606, 3.224, -5.694], [4.802, -0.022, -5.659], [4.804, 3.231, -5.678], [3.203, 3.221, -4.542], [3.203, -0.016, -4.529], [6.411, 3.22, -4.545], [6.41, -0.015, -4.533], [3.205, 4.807, -3.399], [3.205, 1.602, -3.399], [6.409, 4.807, -3.399], [6.409, 1.602, -3.399], [4.807, 1.602, -2.266], [4.807, 4.807, -2.266], [1.602, 1.602, -2.266], [1.602, 4.807, -2.266], [4.807, 3.205, -1.133], [4.807, 0.0, -1.133], [1.602, 3.205, -1.133], [1.602, 0.0, -1.133], [0.0, 0.0, 0.0], [0.0, 3.205, 0.0], [3.205, 0.0, 0.0], [3.205, 3.205, 0.0], [0.0, 1.602, 1.133], [0.0, 4.807, 1.133], [3.205, 1.602, 1.133], [3.205, 4.807, 1.133], [1.602, 4.807, 2.266], [1.602, 1.602, 2.266], [4.807, 4.807, 2.266], [4.807, 1.602, 2.266], [1.602, 0.0, 3.399], [1.602, 3.205, 3.399], [4.807, 0.0, 3.399], [4.807, 3.205, 3.399], [3.205, 3.21, 4.538], [3.207, 0.005, 4.542], [0.001, 3.206, 4.531], [0.002, -0.002, 4.539], [3.219, 4.809, 5.681], [3.204, 1.614, 5.681], [0.009, 4.799, 5.678], [0.002, 1.609, 5.663], [4.821, 1.61, 6.799], [1.586, 1.618, 6.816], [1.616, 4.81, 6.812], [4.823, 4.796, 6.828], [4.816, 0.02, 7.926], [1.601, 0.012, 7.935], [1.622, 3.22, 7.97], [4.83, 3.178, 7.98], [3.217, 6.405, 9.037], [6.386, 0.053, 9.088], [0.015, 3.231, 9.146], [3.225, 3.149, 9.121], [3.317, 4.802, 10.111], [0.249, 1.625, 10.212], [6.47, 4.931, 10.292], [3.18, 1.512, 10.27], [1.702, 4.738, 11.2], [3.996, 1.34, 12.073], [6.112, 5.479, 12.211], [1.862, 3.408, 12.305], [5.786, 3.019, 12.423], [1.512, 0.899, 12.419], [3.629, 5.154, 12.608], [5.408, 0.528, 12.804], [3.327, 2.739, 12.897], [1.219, 4.878, 12.941], [4.136, 3.513, 14.325], [6.255, 1.374, 14.247], [2.002, 5.672, 14.349], [1.651, 3.174, 14.69], [3.776, 1.051, 14.655], [5.922, 5.316, 14.665], [5.592, 2.833, 14.997], [1.301, 0.709, 15.02], [3.458, 4.978, 15.065], [-0.03, 3.624, 16.49], [2.1, 1.497, 16.482], [4.254, 5.777, 16.491], [3.905, 3.295, 16.859], [6.032, 1.157, 16.83], [1.77, 5.426, 16.86], [1.427, 2.959, 17.21], [3.557, 0.817, 17.213], [5.703, 5.085, 17.209], [2.222, 3.751, 18.724], [4.345, 1.616, 18.66], [0.09, 5.874, 18.658], [6.143, 3.419, 19.009], [1.897, 1.263, 18.992], [4.024, 5.548, 19.059], [3.68, 3.075, 19.427], [5.782, 0.901, 19.34], [1.551, 5.208, 19.427]]}}], "notes_on_the_results": {"notes": ["the search could add or remove atoms at the chemical potentials given, as if from a reservoir, and the interface energy includes what that gained; had the two crystals been their only source, with pure elements left over, the same cells would give 2.88 J/m², or less if those elements reacted in turn"]}, "run_times": ["structure search with the learned potential PET-MAD (123 atoms): 1,064 s on 16 vCPUs (AMD EPYC).", "r²SCAN relaxation in our DFT code (123 atoms): 61 s on 16 vCPUs (AMD EPYC).", "r²SCAN single point in our DFT code (123 atoms): 151 s on 16 vCPUs (AMD EPYC)."]}